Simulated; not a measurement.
{"formula": "Sc2VNi9", "space_group": "P4/mmm", "property": "electric field gradients and quadrupole couplings", "method": {"name": "r²SCAN", "program": "our DFT code", "known_error": "In our tests on 74 crystals, none a known magnet or with a U, 83 quadrupole couplings lay typically 10% from the measured ones, but small ones can be far off, and in four salts with nearly degenerate d orbitals Fe's Mössbauer splittings were mostly 1.6 to 3 times too large."}, "notes": ["The gradients are for atoms at rest. Vzz is the tensor's principal value of largest size. A coupling is the size of eQVzz/h, for the isotope's tabulated quadrupole moment Q (Stone, IAEA, INDC(NDS)-0833, 2021). A site's number counts its element's sites in the structure's order.", "The gradient at Ni1, Ni2, Ni3 and Ni4 is less sure than the known error says. In our repeats of gradients over 0.3 × 10²¹ V/m² that passed our other checks, our DFT code's and VASP's sizes differed by over a quarter at 17 of 48 sites of Ni and 12 of 44 of Ir, against 4% of all others.", "The gradients are those of the magnetic state, whose order, uneven filling of the orbitals or slight distortion can give a site a gradient or an asymmetry that the structure's symmetry forbids. Where it makes a site's atoms differ, the largest is given. An NQR line leaves out the hyperfine field of that order, which would split it."], "caution": "Some of these results are doubtful; see the notes after them.", "values": {"sites": {"Sc": {"Vzz_1e21_V_per_m2": -0.02}, "V": {"Vzz_1e21_V_per_m2": -0.7, "asymmetry": 0.0, "Vzz_axis": "along c", "isotope": "51V", "quadrupole_coupling_size_MHz": 0.878, "highest_NQR_line_MHz": 0.188}, "Ni1": {"Vzz_1e21_V_per_m2": -3.53, "asymmetry": 0.0, "isotope": "61Ni", "quadrupole_coupling_size_MHz": 13.8, "highest_NQR_line_MHz": 6.92}, "Ni2": {"Vzz_1e21_V_per_m2": -2.82, "asymmetry": 0.17, "isotope": "61Ni", "quadrupole_coupling_size_MHz": 11.1, "highest_NQR_line_MHz": 5.55}, "Ni3": {"Vzz_1e21_V_per_m2": -3.25, "asymmetry": 0.0, "isotope": "61Ni", "quadrupole_coupling_size_MHz": 12.7, "highest_NQR_line_MHz": 6.37}, "Ni4": {"Vzz_1e21_V_per_m2": -3.13, "asymmetry": 0.24, "isotope": "61Ni", "quadrupole_coupling_size_MHz": 12.2, "highest_NQR_line_MHz": 6.18}}}, "structure": {"cell": {"a": 3.615, "c": 10.862}, "sites": [["Sc", "2g", 0, 0, 0.3311], ["V", "1a", 0, 0, 0], ["Ni", "1c", 0.5, 0.5, 0], ["Ni", "2e", 0, 0.5, 0.5], ["Ni", "2h", 0.5, 0.5, 0.3257], ["Ni", "4i", 0, 0.5, 0.1521]], "relaxed_in": "r²SCAN", "starting_structure": "a calculated one from the Alexandria database"}, "ground_state": {"method": "r²SCAN", "program": "our DFT code", "energy_above_hull_meV_per_atom": 11, "magnetic_order": "ferromagnetic", "kind_of_order_is_decided_in_this_method": false}, "notes_on_the_results": {"notes": ["By Löwdin's projections, V's d orbitals hold 3.96 electrons, and dxy + dx²−y² − (dxz + dyz)/2 − dz² is −0.05, with z along the axis of Vzz. These counts move charge from anions to cations, so they compare only between sites with like neighbours, and to about 0.03 electron. A positive imbalance makes Vzz more positive, but uneven p orbitals, which aren't counted, often outweigh it.", "At Sc, Ni1, Ni2, Ni3 and Ni4, a coarser mesh of k-points may change the gradient by up to a quarter, or by 0.04 × 10²¹ V/m² where it is small.", "At Sc the asymmetry comes out as 0.00, and 45Sc's coupling and highest NQR line as 0.095 and 0.02 MHz. Only Vzz is given as a value, and it shows only that the gradient is near zero, since in a metal so small a one may be mostly the k-mesh's noise.", "The remaining notes are on the crystal's structure and ground state.", "The magnetic order is undecided, since the lowest states are too close to rank with confidence. DFT often gives a metal weak moments that the real one lacks, so this one's may not be real."]}, "run_times": {"this_property": ["Our DFT code, r²SCAN single point with electric field gradients, 2 runs (12 atoms, spin-polarised): 56 s (588 k-points) and 99 s (1,296 k-points) on 16 vCPUs (AMD EPYC).", "Our DFT code, r²SCAN single point (12 atoms, 588 k-points, spin-polarised): 67 s on 16 vCPUs (AMD EPYC).", "Together these used 59 vCPU-minutes."]}}